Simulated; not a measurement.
{"material": "amorphous Sr₀.₇Ga₀.₃O₁.₁₅ on GaN", "family": "amorphous insulators on GaN and silicon carbide", "design": {"channel": "GaN", "host": "Sr", "guest": "Ga", "share": 0.3, "nitrogen": 0}, "what": "one cell of amorphous Sr₀.₇Ga₀.₃O₁.₁₅", "formula": "Ga14Sr33O54", "method": "Quenched from the melt with the learned potential PET-MAD, which also gave the vibrations, and relaxed with its cell in r²SCAN (our DFT code). The gap with vibrations is from one snapshot, so its difference from the gap at rest is noisy. A gap is at Γ. It passes over one filled level for every 20 anions, and up to as many empty ones that are spread over fewer than ten atoms. Our DFT code is version 0.2.0, and VASP is version 6.6.1, in our patched build r10. PET-MAD gives forces in two ways, as the gradient of its energy and by a quicker direct prediction, which needn't agree with it. This cell was quenched with the gradient, and the glasses in the method's own check against measurements with the direct forces. The optical permittivity is from r²SCAN in VASP.", "check_against_measurements": {"summary": "Barriers for holes were compared with 18 photoemission values from three groups, mostly of simple oxides on GaN. A change of insulator within one group's values was 0.63 eV off, against 1.03 eV for predicting no change, but among the metal oxides alone it was hardly better than predicting no change. Barriers for electrons failed the same check (1.6 eV off, no better than no change), and oxynitrides, the interface's own dipole and the other properties are unchecked.", "properties": {"barrier for holes": {"bar": "missed, with an error in a change of 0.63 eV, where 0.5 was allowed and predicting no change gives 1.03", "least_change_taken_as_resolved": "0.65 eV"}}, "failed": {"barrier for electrons": "an error in a change of 1.63 eV, against a bar of 0.50 and 1.60 for predicting no change"}}, "known_limit": "Against 12 measured cases on GaN and SiC, ten of this method's conduction edges were within about 0.8 eV, as often high as low. MgO's was about 3 eV too low, and that of an oxide of Al and Ti 1.5 eV too high. So a change in the barrier for electrons between insulators was no better than predicting none.", "caveats": ["By our own rule, a cell is partly crystallised if its cations' strongest Bragg peak is over half a perfect crystal's. Glassy ones have 0.15 to 0.4 of it, and some lie between.", "The hybrid's gaps of these glasses can miss those of real films by about 2 eV either way. Silica's is 9.9 eV against a measured 8.9 (Afanas'ev and Stesmans, 2000), and MgO's barriers on GaN are 2.3 eV for holes and 0.1 for electrons, against a measured 1.2 and 2.8 (Supardan and colleagues, 2019)."], "quench_ps": 13.8, "partly_crystallised": false, "density_g_cm3": 4.636, "optical_permittivity_zz": 3.244, "gap_ev": {"r2scan": 3.016, "hse06": 4.016, "dielectric_dependent_pbe0": 5.265, "dielectric_dependent_pbe0_with_vibrations": 5.041}, "cations": {"Ga": {"anions_around": 4.0, "median_bond_angstrom": 1.854}, "Sr": {"anions_around": 5.97, "median_bond_angstrom": 2.554}}, "largest_force_left_ev_angstrom": 0.026, "structure_from_learned_potential": {"lattice_angstrom": [[12.016, 0.0, 0.0], [0.0, 12.016, 0.0], [0.0, 0.0, 12.016]], "sites_fractional": [["O", 0.3489, 0.8634, 0.4844], ["O", 0.5842, 0.8676, 0.5466], ["O", 0.1108, 0.7501, 0.669], ["O", 0.8113, 0.9221, 0.6532], ["Sr", 0.1801, 0.6244, 0.5194], ["O", 0.3855, 0.5924, 0.4524], ["O", 0.5006, 0.9977, 0.3321], ["O", 0.6692, 0.6412, 0.9912], ["O", 0.3931, 0.2688, 0.3465], ["Ga", 0.4135, 0.8623, 0.8453], ["Ga", 0.0761, 0.4679, 0.9044], ["O", 0.468, 0.2295, 0.988], ["O", 0.1985, 0.1902, 0.8777], ["Ga", 0.9876, 0.7175, 0.0089], ["Sr", 0.7841, 0.2778, 0.7777], ["O", 0.3717, 0.8661, 0.9957], ["Ga", 0.1077, 0.395, 0.463], ["O", 0.8645, 0.8095, 0.3025], ["Sr", 0.3053, 0.0725, 0.3192], ["Sr", 0.641, 0.027, 0.6805], ["Sr", 0.6273, 0.0839, 0.974], ["Sr", 0.7609, 0.8242, 0.4773], ["Sr", 0.182, 0.3021, 0.7104], ["Sr", 0.009, 0.21, 0.9275], ["O", 0.7803, 0.4287, 0.6496], ["Ga", 0.6883, 0.5455, 0.6215], ["Sr", 0.9773, 0.8907, 0.7492], ["Sr", 0.0375, 0.218, 0.2486], ["O", 0.0128, 0.376, 0.796], ["O", 0.8215, 0.0952, 0.928], ["Sr", 0.1609, 0.5491, 0.1737], ["O", 0.8884, 0.829, 0.9618], ["O", 0.6823, 0.1946, 0.2162], ["Sr", 0.5093, 0.2906, 0.1715], ["Ga", 0.2828, 0.3283, 0.2584], ["O", 0.1259, 0.7906, 0.0217], ["Ga", 0.6843, 0.533, 0.8828], ["Sr", 0.8457, 0.3409, 0.49], ["Sr", 0.9354, 0.6222, 0.347], ["Sr", 0.501, 0.8844, 0.1661], ["O", 0.6764, 0.9189, 0.0872], ["Sr", 0.28, 0.3224, 0.9938], ["O", 0.0353, 0.0082, 0.8954], ["O", 0.4018, 0.7199, 0.7865], ["Sr", 0.2069, 0.9218, 0.6071], ["Sr", 0.8577, 0.4619, 0.0837], ["Ga", 0.9165, 0.9877, 0.9901], ["Sr", 0.7479, 0.7411, 0.1517], ["O", 0.0123, 0.6139, 0.894], ["O", 0.2248, 0.1319, 0.5886], ["O", 0.0041, 0.5027, 0.5015], ["O", 0.7905, 0.1731, 0.6072], ["O", 0.6028, 0.1956, 0.7978], ["O", 0.9648, 0.0356, 0.1306], ["O", 0.0604, 0.3951, 0.0393], ["O", 0.7395, 0.6196, 0.4933], ["O", 0.3176, 0.665, 0.1269], ["O", 0.4861, 0.082, 0.5606], ["O", 0.5477, 0.9351, 0.8366], ["O", 0.6567, 0.3521, 0.4032], ["Sr", 0.5891, 0.5525, 0.3719], ["Ga", 0.0985, 0.1223, 0.5037], ["O", 0.1536, 0.3947, 0.3144], ["O", 0.1287, 0.6881, 0.3338], ["Sr", 0.471, 0.7168, 0.5922], ["O", 0.9462, 0.6369, 0.1318], ["Sr", 0.3402, 0.7318, 0.3233], ["Sr", 0.2153, 0.0172, 0.969], ["Sr", 0.7881, 0.0158, 0.2305], ["O", 0.65, 0.4476, 0.1836], ["Sr", 0.4982, 0.5726, 0.0913], ["Sr", 0.1999, 0.706, 0.8403], ["O", 0.2231, 0.4248, 0.5582], ["O", 0.7881, 0.0286, 0.4275], ["O", 0.2312, 0.2081, 0.1733], ["O", 0.0105, 0.0251, 0.5876], ["O", 0.2936, 0.9401, 0.7873], ["O", 0.5552, 0.7054, 0.2385], ["O", 0.2237, 0.4957, 0.8675], ["Ga", 0.5114, 0.3007, 0.8575], ["Sr", 0.0573, 0.8828, 0.2617], ["O", 0.0348, 0.2594, 0.475], ["O", 0.7129, 0.6274, 0.7568], ["Sr", 0.6984, 0.8008, 0.8744], ["O", 0.5392, 0.5217, 0.6115], ["Ga", 0.2662, 0.7994, 0.0884], ["O", 0.876, 0.3617, 0.2682], ["Sr", 0.6169, 0.1534, 0.4202], ["Ga", 0.477, 0.9509, 0.478], ["Sr", 0.413, 0.3901, 0.5128], ["Ga", 0.859, 0.0455, 0.5622], ["O", 0.5476, 0.451, 0.8951], ["O", 0.3494, 0.4273, 0.1605], ["O", 0.1103, 0.0573, 0.3657], ["O", 0.3929, 0.3199, 0.756], ["Ga", 0.7251, 0.3372, 0.2644], ["Sr", 0.3788, 0.1187, 0.7262], ["O", 0.7967, 0.4356, 0.9019], ["Sr", 0.9266, 0.5436, 0.7118], ["Sr", 0.4077, 0.5179, 0.772], ["O", 0.2659, 0.9033, 0.2008]]}, "structure_after_r2scan": {"lattice_angstrom": [[11.984, -0.235, -0.408], [-0.235, 11.867, -0.433], [-0.408, -0.433, 11.953]], "sites_fractional": [["O", 0.325, 0.8987, 0.517], ["O", 0.5778, 0.8928, 0.5699], ["O", 0.0794, 0.7276, 0.6638], ["O", 0.8244, 0.9198, 0.6142], ["Sr", 0.2215, 0.645, 0.5235], ["O", 0.4077, 0.6346, 0.4632], ["O", 0.4829, 0.9732, 0.3542], ["O", 0.626, 0.6705, 0.0023], ["O", 0.4088, 0.2647, 0.3437], ["Ga", 0.398, 0.8618, 0.8455], ["Ga", 0.0662, 0.4563, 0.9048], ["O", 0.4537, 0.2206, 0.9707], ["O", 0.1812, 0.1685, 0.8525], ["Ga", 0.9829, 0.6939, 0.014], ["Sr", 0.7868, 0.3353, 0.7751], ["O", 0.3615, 0.8594, 0.9958], ["Ga", 0.1332, 0.4041, 0.4627], ["O", 0.8741, 0.8386, 0.3082], ["Sr", 0.3012, 0.0764, 0.3329], ["Sr", 0.6668, 0.0439, 0.7015], ["Sr", 0.6328, 0.0959, 0.9849], ["Sr", 0.7119, 0.8317, 0.4399], ["Sr", 0.1801, 0.3015, 0.7048], ["Sr", 0.9827, 0.1269, 0.7896], ["O", 0.8125, 0.4613, 0.6315], ["Ga", 0.6915, 0.5491, 0.6331], ["Sr", 0.9068, 0.8004, 0.7394], ["Sr", 0.0504, 0.2193, 0.1976], ["O", 0.9972, 0.3553, 0.7938], ["O", 0.799, 0.0127, 0.8878], ["Sr", 0.1785, 0.5554, 0.1903], ["O", 0.8765, 0.7968, 0.9753], ["O", 0.6603, 0.1761, 0.1937], ["Sr", 0.5005, 0.2875, 0.1572], ["Ga", 0.2954, 0.3243, 0.2567], ["O", 0.1214, 0.775, 0.0398], ["Ga", 0.6589, 0.5579, 0.8985], ["Sr", 0.8532, 0.3099, 0.4875], ["Sr", 0.961, 0.6619, 0.3629], ["Sr", 0.5108, 0.8759, 0.1687], ["O", 0.6804, 0.9245, 0.097], ["Sr", 0.2672, 0.3157, 0.9818], ["O", 0.0243, 0.9409, 0.859], ["O", 0.38, 0.7178, 0.7735], ["Sr", 0.1636, 0.9184, 0.6235], ["Sr", 0.8673, 0.4443, 0.0956], ["Ga", 0.9194, 0.9528, 0.9674], ["Sr", 0.7594, 0.7403, 0.1547], ["O", 0.0088, 0.6028, 0.8868], ["O", 0.2479, 0.1504, 0.5609], ["O", 0.0361, 0.5186, 0.4742], ["O", 0.8264, 0.1724, 0.6486], ["O", 0.6266, 0.2194, 0.8221], ["O", 0.9791, 0.0274, 0.0991], ["O", 0.0716, 0.4083, 0.0477], ["O", 0.699, 0.6521, 0.5239], ["O", 0.3362, 0.6802, 0.1494], ["O", 0.4986, 0.1173, 0.5728], ["O", 0.5258, 0.9506, 0.8373], ["O", 0.6737, 0.3417, 0.3957], ["Sr", 0.5705, 0.5364, 0.3921], ["Ga", 0.1068, 0.1393, 0.4897], ["O", 0.1699, 0.3829, 0.3155], ["O", 0.1495, 0.7132, 0.3427], ["Sr", 0.5155, 0.718, 0.6234], ["O", 0.9493, 0.6327, 0.1462], ["Sr", 0.3603, 0.7754, 0.3456], ["Sr", 0.1968, 0.0158, 0.974], ["Sr", 0.8166, 0.0346, 0.229], ["O", 0.6586, 0.4344, 0.1793], ["Sr", 0.5004, 0.5721, 0.111], ["Sr", 0.1849, 0.7172, 0.8431], ["O", 0.247, 0.4431, 0.5744], ["O", 0.7886, 0.0803, 0.4234], ["O", 0.2474, 0.2017, 0.155], ["O", 0.0224, 0.057, 0.5834], ["O", 0.2717, 0.9321, 0.7967], ["O", 0.5893, 0.7168, 0.2652], ["O", 0.2079, 0.4842, 0.8508], ["Ga", 0.5126, 0.3075, 0.8628], ["Sr", 0.0651, 0.8889, 0.2428], ["O", 0.0539, 0.2837, 0.5128], ["O", 0.68, 0.6426, 0.77], ["Sr", 0.6751, 0.8273, 0.9042], ["O", 0.5486, 0.4823, 0.6138], ["Ga", 0.2684, 0.7998, 0.0966], ["O", 0.8763, 0.3061, 0.2475], ["Sr", 0.6005, 0.1488, 0.3984], ["Ga", 0.4631, 0.9703, 0.5112], ["Sr", 0.4206, 0.3129, 0.5507], ["Ga", 0.8668, 0.0501, 0.5534], ["O", 0.5273, 0.4627, 0.9052], ["O", 0.3537, 0.4295, 0.1673], ["O", 0.0949, 0.0831, 0.3432], ["O", 0.3893, 0.3077, 0.7567], ["Ga", 0.7252, 0.3192, 0.2543], ["Sr", 0.3752, 0.1024, 0.7445], ["O", 0.7759, 0.4721, 0.9264], ["Sr", 0.999, 0.5278, 0.6715], ["Sr", 0.39, 0.5135, 0.7561], ["O", 0.2653, 0.9177, 0.2016]]}, "run_times": ["r²SCAN and HSE06 on the channel's crystal in our DFT code (4 atoms): 11 s on 16 vCPUs (Intel Xeon).", "melt and quench of the insulator on the channel with PET-MAD, 10 runs (291 atoms): 673 to 2,054 s each on 16 vCPUs (AMD EPYC, Intel Xeon).", "r²SCAN relaxation of the stack in our DFT code, 10 runs (381 atoms): 412 to 1,429 s each on 16 vCPUs (AMD EPYC, Intel Xeon).", "melt, quench and vibrations of the glass with PET-MAD, on its energy's gradient, 6 runs (101 atoms): 3,035 to 3,146 s each on 4 vCPUs (AMD EPYC).", "r²SCAN relaxation of the glass in our DFT code, 6 runs (101 atoms): 178 to 667 s each on 16 vCPUs (AMD EPYC, Intel Xeon).", "levels of the glass in our DFT code, once with HSE06 and twice with dielectric-dependent PBE0, 6 runs (101 atoms): 271 to 488 s each on 16 vCPUs (AMD EPYC)."]}